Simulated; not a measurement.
{"formula": "EuCuScTe3", "space_group": "Cmcm", "property": "electric field gradients and quadrupole couplings", "method": {"name": "r²SCAN+rVV10", "program": "dft", "known_error": "In our tests on 74 crystals, none a known magnet or with a U, 83 quadrupole couplings lay typically 10% from the measured ones, but small ones can be far off, and in four salts with nearly degenerate d orbitals Fe's Mössbauer splittings were mostly 1.6 to 3 times too large."}, "notes": ["The gradients are for atoms at rest. Vzz is the tensor's principal value of largest size. A coupling is the size of eQVzz/h, for the isotope's tabulated quadrupole moment Q (Stone, IAEA, INDC(NDS)-0833, 2021). A site's number counts its element's sites in the structure's order.", "Spin–orbit coupling is left out, which can move the gradients at and beside Eu and Te. In our tests it moved some heavy elements' by next to nothing, and Bi's in Bi₂Se₃ by over half.", "We haven't compared a gradient at Eu with measurement, so the known error doesn't cover it.", "The gradients are those of the magnetic state, whose order, uneven filling of the orbitals or slight distortion can give a site a gradient or an asymmetry that the structure's symmetry forbids. Where it makes a site's atoms differ, the largest is given. An NQR line leaves out the hyperfine field of that order, which would split it.", "The remaining notes are on the crystal's structure and ground state.", "r²SCAN can make the volume of a compound of divalent Eu 5% too small.", "r²SCAN puts europium's filled 4f states too high, so the real gap may be much wider than r²SCAN's.", "r²SCAN+rVV10 can choose the wrong magnetic order, or give one to a crystal that really has none."], "caution": "Some of these results are doubtful; see the notes after them.", "values": {"sites": {"Eu": {"Vzz_1e21_V_per_m2": -4.61, "asymmetry": 0.2, "isotope": "151Eu", "quadrupole_coupling_size_MHz": 101, "highest_NQR_line_MHz": 29.9}, "Cu": {"Vzz_1e21_V_per_m2": 0.55, "asymmetry": 0.22, "Vzz_axis": "along a", "isotope": "63Cu", "quadrupole_coupling_size_MHz": 2.92, "highest_NQR_line_MHz": 1.47}, "Sc": {"Vzz_1e21_V_per_m2": -0.67, "asymmetry": 0.86, "isotope": "45Sc", "quadrupole_coupling_size_MHz": 3.56, "highest_NQR_line_MHz": 0.703}, "Te1": {"Vzz_1e21_V_per_m2": -6.33, "asymmetry": 0.38}, "Te2": {"Vzz_1e21_V_per_m2": 9.36, "asymmetry": 0.37}}}, "structure": {"cell": {"a": 4.211, "b": 14.063, "c": 10.856}, "sites": [["Eu", "4c", 0, 0.2423, 0.25], ["Cu", "4c", 0, 0.5302, 0.25], ["Sc", "4a", 0, 0, 0], ["Te", "4c", 0, 0.9206, 0.25], ["Te", "8f", 0, 0.3606, 0.5572]], "relaxed_in": "r²SCAN+rVV10", "starting_structure": "a calculated one from the Alexandria database"}, "ground_state": {"method": "r²SCAN+rVV10", "program": "dft", "energy_above_hull_meV_per_atom": 0, "magnetic_order": "ferromagnetic", "kind_of_order_is_decided_in_this_method": false}, "notes_on_the_results": {"notes": ["By Löwdin's projections, Cu's d orbitals hold 9.82 electrons, and dxy + dx²−y² − (dxz + dyz)/2 − dz² is −0.01, with z along the axis of Vzz. These counts move charge from anions to cations, so they compare only between sites with like neighbours, and to about 0.03 electron. A positive imbalance makes Vzz more positive, but uneven p orbitals, which aren't counted, often outweigh it.", "Where the asymmetry is near 1, Vzz's sign and axis say little.", "The remaining notes are on the crystal's structure and ground state.", "The magnetic order is undecided, since the lowest states are too close to rank with confidence."]}, "run_times": {"this_property": ["r²SCAN+rVV10 single point with electric field gradients, 2 runs (12 atoms, spin-polarised): 30 s (288 k-points) and 3.4 min (600 k-points) on 16 vCPUs.", "r²SCAN+rVV10 single point (12 atoms, 320 k-points, spin-polarised): 38 s on 16 vCPUs (AMD EPYC).", "Together these used 72 vCPU-minutes."]}}